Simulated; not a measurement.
{"formula": "MnGeCl4", "space_group": "C2/m", "property": "magnetic ground state among collinear orders", "method": {"name": "r²SCAN+U+rVV10 (U = 1.7 eV on Mn)", "program": "dft", "known_error": "On oxides and halides with a U in our tests, it told rightly whether a magnet has a net moment or is an antiferromagnet in 158 of 184, missed measured ordered moments by 0.3 μB on average, and gave an order to 10 of 11 that really have none. Its competing phases and elements may have used any of our builds. Put on one zero, their energies agreed within 0.13 meV per atom in nine of ten, but about one magnetic run in fifty ended in another state."}, "notes": ["The moments are spins alone, and a site's is that within a sphere whose radius is about 0.4 of its atom's shortest bond.", "A label such as Cl2 counts that element's sites, in the structure's order.", "In our tests on five chlorides and bromides, the gap in r²SCAN with a U was up to 1.5 eV too narrow."], "caution": "Some of these results are doubtful; see the notes after them.", "structure": {"cell": {"a": 11.806, "b": 3.766, "c": 6.627, "beta": 100.91}, "sites": [["Mn", "2a", 0, 0, 0], ["Ge", "2d", 0, 0.5, 0.5], ["Cl", "4i", 0.1245, 0, 0.3587], ["Cl", "4i", 0.38, 0, 0.1156]], "relaxed_in": "r²SCAN+U+rVV10 (U = 1.7 eV on Mn)", "starting_structure": "a calculated one from the Alexandria database"}, "values": {"magnetic_order": "antiferromagnetic", "kind_of_order_is_decided_in_this_method": false, "net_moment_μB_per_formula_unit": 0.0, "site_moments_μB": {"Mn": [4.5, -4.5], "Cl2": [0.05, -0.05]}, "list_of_orders": [{"order": "the ground state's order (spins opposed in none of the Mn–Mn pairs at 3.77 Å, none at 6.20 Å and all at 6.63 Å)", "energy_meV_per_magnetic_atom": -0.5}, {"order": "spins opposed in none of the Mn–Mn pairs at 3.77 Å, all at 6.20 Å and all at 6.63 Å", "energy_meV_per_magnetic_atom": -0.4}, {"order": "spins opposed in none of the Mn–Mn pairs at 3.77 Å, all at 6.20 Å and none at 6.63 Å", "energy_meV_per_magnetic_atom": -0.1}, {"order": "parallel spins", "energy_meV_per_magnetic_atom": 0}, {"order": "spins opposed in all of the Mn–Mn pairs at 3.77 Å, half at 6.20 Å and none at 6.63 Å", "energy_meV_per_magnetic_atom": 1.1}]}, "ground_state": {"method": "r²SCAN+U+rVV10", "program": "dft", "energy_above_hull_meV_per_atom": 48}, "notes_on_the_results": {"notes": ["By their coarse meshes of k-points, the list's energies can be several meV off.", "The magnetic order is undecided, since the lowest states are too close to rank with confidence. One of them has a net moment of 5.0 μB per formula unit, and the values are for another. Spins are parallel out to 6.20 Å, and opposed in all of the Mn–Mn pairs at 6.63 Å and in none at 7.53 Å. The spins form alternating (001) layers, 6.5 Å apart.", "This is the lowest state found from 11 collinear starts. The list's distances and energies, per Mn, are from rougher runs with fewer k-points, on the structure relaxed from parallel spins. With the full k-points, and relaxed only where that promised a gain, this state lies 0.5 meV per Mn below parallel spins. Relaxing this order promised next to no gain, so its structure is the one to which the parallel start relaxed. The gap depends on the order: in r²SCAN+U+rVV10 and on the same k-points, another state, with a net moment of 5.0 μB per formula unit, has a gap that is 0.07 eV narrower. The list leaves out further states, from +1.3 up."]}}